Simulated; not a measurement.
{"subject": "A step of wet etching: the W–O bond of WO₂(OH)–OWO₂OH, attacked in water by H₃O⁺ (hydrolysis), with no further water molecules", "context": "The cluster is a free molecule that stands for one site of WO₃, as on the metal in an oxidising bath, with no lattice to hold it. A metal starts with at most four neighbours here, fewer than it has in many solids, and so may react far more easily than its film. Its levels include its uptake of water, which is taken to be fast, so they aren't like for like with a nonmetal's. It can take up only the case's own few waters, which it shares with any second metal, so it may still have too few. The etchant is met in acid baths. Clusters and etchants are crossed systematically, so this needn't be a workable etch, and one step's rate isn't a film's etch rate.", "cluster_smiles": "[O]=[W](=[O])([OH])[O:2][W:1](=[O])(=[O])[OH]", "etchant_smiles": "[OH3+:3]", "numbered_atoms": "1 is the centre, 2 leaves it, and 3 or an atom like it attacks. Protons on N, O, S and halogens are free to move, so the names are of the starting forms.", "total_charge": 1, "method": {"search": "A learned potential (OrbMol-v2), with a correction for the solvent that we fitted to DFT, searched at random for the complexes, intermediates and saddles, with protons passing directly or by way of the other molecules. It kept only paths on which the named etchant breaks the named bond, though a water may bind the centre too, and which leave the cluster's other bonds whole. So an attack by another of the molecules, on another bond or on a capping group may be faster. It also left out structures with a further bridge to a metal, which can be much lower. Most of that search ran on a quicker network that we taught to copy the potential, which then refined the lowest. A second search tried more of the waters on each metal, and other ways of sharing them and their protons, at the minima and saddles of the likelier paths, and a third did so again at those that then seemed to decide the barrier. DFT converged those that seemed clearly lower, and ωB97M-V chose among them. B3LYP-D4 binds each of a metal's ligands about 10 kJ/mol more weakly than ωB97M-V. That, and its liking for H₃O⁺, were then allowed for in choosing those forms, the paths and the side wells. All structures are closed shells, so no path by way of radicals, or of the solid's own electrons and holes, was searched.", "structures_and_vibrations": "B3LYP-D4 in PySCF, in a C-PCM continuum of water with SMD's radii (but at least 2 Å for metals), then converged the lowest candidates, followed each saddle downhill to both its ends by relaxations in short steps, and gave the vibrations, by differences of its forces. Its basis is def2-SVP on H to F, and def2-TZVP on heavier atoms without the main groups' f functions, with diffuse functions on N, chalcogens and halogens. Every structure, vibration and energy here is from DFT or beyond. ", "energies": "Final energies are single points by PySCF, in the def2-TZVPD basis with density fitting, in SMD's continuum of water at 25 °C, with SMD18's radii for Br and I and at least 2 Å for each metal. Elements past Kr have def2's scalar-relativistic core potentials, and there is no other relativity, no spin–orbit coupling and no counterpoise correction. The second continuum is C-PCM, with 1.2 times the van der Waals radii (1.32 Å for H, and at least 2.4 Å for metals) and no surface tensions. The values in a vacuum are on the same structures. There most ions with two or more negative charges don't bind their last electrons, which only the basis holds in. CCSD(T) is a composite estimate of its basis limit in a vacuum, with ωB97M-V's solvation energy added: Hartree–Fock in quadruple zeta, MP2's correlation extrapolated from triple and quadruple zeta (both by PySCF), and Psi4's DLPNO-CCSD(T) less its local MP2 in triple zeta, with its normal cut-offs, but for a tight one on pairs and looser ones on triples. The bases are jun-cc-pV(n+d)Z for H, B to F and Al to Cl, cc-pwCVnZ for the d block, and aug-cc-pwCVnZ less its highest diffuse shell for the heavier p block, with core potentials from Cu on. The d block's outer cores and the heavier p block's d shells are correlated, and other cores are frozen. On 14 small reactions of ours, the local approximation was 0.014 eV (0.6% of their mean size) from canonical CCSD(T) on average, and at most 0.04 eV (3%), and bound every complex a little too weakly.", "charges_and_bond_orders": "Charges, Wiberg's bond orders (both in intrinsic atomic orbitals) and frontier levels are ωB97M-V's in SMD. Atoms are numbered by their lines in that point's own structure, and angles are in degrees.", "free_energies": "A free energy adds to each method's energy the zero-point and thermal terms of a rigid rotor and harmonic oscillator, with Grimme's free-rotor entropy for soft modes, at 1 mol/L. Each state is the lowest arrangement that was found for it, with no symmetry number or entropy of conformers, so values are for one bond. Changes of conformer and of hydrogen bonds, the moves of protons away from an intermediate's centre or within the reactants' and products' complexes, and a metal's uptake of water are all taken to be fast.", "barriers_and_rates": "The barrier is the largest rise in free energy along the path, from the separate reactants, their complex, or any intermediate that is reached before that rise's top. B3LYP-D4, with estimated thermal terms, judges which minima off the path are so reached. But where such a minimum seemed deep enough to raise the barrier, and its way in lay within about 30 kJ/mol of that top, ωB97M-V at 25 °C settles it for all methods. Every method's barrier is along the path that is lowest by ωB97M-V, which needn't be its own lowest. Rates are Eyring's, with no tunnelling or recrossing. The continuum is that of pure water at 25 °C at every temperature, which is a rough stand-in for a hot or concentrated bath, and its own entropy is counted in the energy. Bringing molecules together costs a gas's entropy here, so a barrier from the separate reactants probably grows too fast with temperature, by roughly 15 kJ/mol in 100 K, and these rates give no reliable activation energy."}, "known_errors": "These calculations missed their check against measurements, in every method. On 31 measured rates of molecules in water, ωB97M-V's barriers are 13 kJ/mol (17%) off on average, which is over a hundredfold in rate. It orders 49 of 53 clearly different pairs of molecules' rates rightly, but its differences are about as far off as the measured ones are large. Against 19 etch rates of Si, Ge and their compounds, each taken as one site's barrier, it's 27 kJ/mol (30%) off, and orders only 16 of 21 clear pairs rightly, so it doesn't predict selectivities. Its 22 activation energies are 30 kJ/mol (51%) too low on average. No molecule tested an oxidation, fluoride's attack on Si, or any bond of Si or Ge but Si–O, and nothing tested HfO₂, ZrO₂, a low-k film or any III–V compound but AlN. For metals, ωB97M-V's barriers are 15 kJ/mol (29%) too low on average for eight exchanges on dissolved Al and Ga. Against nine etch rates of metals' oxides they are 44 (54%) too low, and order only 8 of 14 clear pairs rightly. The continuum alone hydrates a small ion too weakly, so with few waters the separate reactants lie too high, by tens of kJ/mol where there are none, and the levels above them are too low. The barrier can still be much higher, with so little water to carry a proton or hydrate the group that leaves. Water's own path also runs in such a bath, so a barrier above water's doesn't mean that this etchant slows the step. In our own tests, three new searches in place of the one, with an earlier and less thorough way of following them up, moved 102 barriers by 4 kJ/mol (6%) on average, 13 of them by over 10, and by at most 26. Converging and vibrating the structures again in a triple-zeta basis on every atom moved 21 smaller cases' barriers by 1.2 kJ/mol (1.4%) on average, and by at most 4. The forces leave out the grid's response. Adding it, on a finer grid, moved 34 structures' free energies by 0.3 kJ/mol on average (0.4% of a typical barrier), and by at most 3.", "separate_reactants": {"about": "The zero of every level is the cluster alone at 1 mol/L, and the etchant together with its waters at 1 mol/L, each in the continuum. Its metal has taken up no more water there, so the other levels include any that it then binds.", "cluster": {"centre": "W6", "centre's_charge": 2.16, "centre's_neighbours": [{"atoms": "W6–O5", "group": "O(W), which leaves", "length_ang": 1.892, "bond_order": 0.8, "charge": -0.81, "hydrogen_bonds_accepted": 0}, {"atoms": "W6–O7", "group": "OH", "length_ang": 1.877, "bond_order": 0.91, "charge": -0.78, "hydrogen_bonds_accepted": 0, "angle_from_the_leaving_atom": 113}, {"atoms": "W6–O8", "group": "O", "length_ang": 1.726, "bond_order": 1.68, "charge": -0.71, "hydrogen_bonds_accepted": 0, "angle_from_the_leaving_atom": 110}, {"atoms": "W6–O9", "group": "O", "length_ang": 1.725, "bond_order": 1.69, "charge": -0.71, "hydrogen_bonds_accepted": 0, "angle_from_the_leaving_atom": 109}], "highest_filled_eV": -11.31, "lowest_empty_eV": 0.129, "imaginary_modes_counted_as_real_per_cm": ["20i"]}, "etchant_with_its_waters": {"molecules": "H₃O⁺", "highest_filled_eV": -15.674}}, "mechanism": "hydrolysis, in which the metal's uptake of water isn't counted as a step of its own", "lowest_path_found": [{"point": "the reactants' complex", "molecules": "W₂H₂O₇ + H₃O⁺", "free_energy_at_25_C_kJ_per_mol": {"ωB97M-V": -9.1, "PBE0-D3(BJ)": -19.7, "r²SCAN-D4": -16.6, "LC-ωPBE-D3(BJ)": -12.6, "ωB97M-V in C-PCM": -7.8}, "energy_without_thermal_terms_by_ωB97M-V_kJ_per_mol": -50.7, "centre": "W6", "centre's_charge": 2.19, "centre's_neighbours": [{"atoms": "W6–O5", "group": "O(W), which leaves", "length_ang": 1.89, "bond_order": 0.81, "charge": -0.79, "hydrogen_bonds_accepted": 0}, {"atoms": "W6–O7", "group": "OH", "length_ang": 1.866, "bond_order": 0.95, "charge": -0.75, "hydrogen_bonds_accepted": 0, "angle_from_the_leaving_atom": 112}, {"atoms": "W6–O8", "group": "O", "length_ang": 1.715, "bond_order": 1.75, "charge": -0.66, "hydrogen_bonds_accepted": 0, "angle_from_the_leaving_atom": 109}, {"atoms": "W6–O9", "group": "O", "length_ang": 1.745, "bond_order": 1.53, "charge": -0.71, "hydrogen_bonds_accepted": 1, "angle_from_the_leaving_atom": 110}]}, {"point": "saddle 1", "what": "Between the two ends of its descents, W6–O5 breaks.", "unstable_mode_per_cm": "82i", "that_mode_mostly_changes": ["O5–W6"], "free_energy_at_25_C_kJ_per_mol": {"ωB97M-V": 18.0, "PBE0-D3(BJ)": 16.0, "r²SCAN-D4": 14.3, "LC-ωPBE-D3(BJ)": 17.2, "ωB97M-V in C-PCM": 12.4}, "energy_without_thermal_terms_by_ωB97M-V_kJ_per_mol": -16.8, "note": "By ωB97M-V, with the thermal terms, it lies under a neighbouring minimum, and so is no barrier from that side.", "centre": "W6", "centre's_charge": 2.24, "centre's_neighbours": [{"atoms": "W6–O5", "group": "O(W), which leaves", "length_ang": 3.012, "bond_order": 0.04, "charge": -0.7, "hydrogen_bonds_accepted": 0}, {"atoms": "W6–O7", "group": "OH", "length_ang": 1.843, "bond_order": 1.02, "charge": -0.71, "hydrogen_bonds_accepted": 0, "angle_from_the_leaving_atom": 75}, {"atoms": "W6–O8", "group": "O", "length_ang": 1.694, "bond_order": 1.9, "charge": -0.55, "hydrogen_bonds_accepted": 0, "angle_from_the_leaving_atom": 169}, {"atoms": "W6–O9", "group": "OH", "length_ang": 1.857, "bond_order": 0.99, "charge": -0.72, "hydrogen_bonds_accepted": 0, "angle_from_the_leaving_atom": 64}, {"atoms": "W6–O10", "group": "OH", "length_ang": 1.829, "bond_order": 1.08, "charge": -0.71, "hydrogen_bonds_accepted": 0, "angle_from_the_leaving_atom": 82}]}, {"point": "the products' complex", "molecules": "WH₂O₄ + WH₃O₄⁺", "free_energy_at_25_C_kJ_per_mol": {"ωB97M-V": 23.7, "PBE0-D3(BJ)": 17.5, "r²SCAN-D4": 19.9, "LC-ωPBE-D3(BJ)": 22.3, "ωB97M-V in C-PCM": 67.0}, "energy_without_thermal_terms_by_ωB97M-V_kJ_per_mol": -17.4, "centre": "W6", "centre's_charge": 2.26, "centre's_neighbours": [{"atoms": "W6–O5", "group": "O(W), which leaves", "length_ang": 3.663, "bond_order": 0, "charge": -0.7, "hydrogen_bonds_accepted": 1}, {"atoms": "W6–O7", "group": "OH", "length_ang": 1.841, "bond_order": 1.04, "charge": -0.71, "hydrogen_bonds_accepted": 0}, {"atoms": "W6–O8", "group": "O", "length_ang": 1.701, "bond_order": 1.86, "charge": -0.58, "hydrogen_bonds_accepted": 0}, {"atoms": "W6–O9", "group": "OH", "length_ang": 1.84, "bond_order": 1.05, "charge": -0.71, "hydrogen_bonds_accepted": 0}, {"atoms": "W6–O10", "group": "OH", "length_ang": 1.838, "bond_order": 1.06, "charge": -0.71, "hydrogen_bonds_accepted": 0}]}], "barrier": {"at_25_C_kJ_per_mol": {"ωB97M-V": 32.8, "PBE0-D3(BJ)": 37.2, "r²SCAN-D4": 36.5, "LC-ωPBE-D3(BJ)": 34.9, "ωB97M-V in C-PCM": 74.8}, "range_over_the_methods_kJ_per_mol": 42.0, "that_range_as_percent_of_ωB97M-V's_barrier": 128, "by_ωB97M-V_it_runs": "from the reactants' complex to the products' complex", "its_parts_by_ωB97M-V_kJ_per_mol": {"energy_in_a_vacuum": 62.3, "the_continuum": -29.0, "zero_point_energy": -2.2, "thermal_enthalpy": -1.5, "minus_T_times_entropy": 3.1}, "the_same_rise_by_the_structures'_B3LYP-D4_kJ_per_mol": 36.5}, "rates": [{"celsius": 25, "barrier_by_ωB97M-V_kJ_per_mol": 32.8, "log10_of_the_rate_per_second_with_1_mol_per_L_of_etchant": {"ωB97M-V": 7.0, "PBE0-D3(BJ)": 6.3, "r²SCAN-D4": 6.4, "LC-ωPBE-D3(BJ)": 6.7, "ωB97M-V in C-PCM": -0.3}}, {"celsius": 80, "barrier_by_ωB97M-V_kJ_per_mol": 33.1, "log10_of_the_rate_per_second_with_1_mol_per_L_of_etchant": {"ωB97M-V": 8.0, "PBE0-D3(BJ)": 7.3, "r²SCAN-D4": 7.4, "LC-ωPBE-D3(BJ)": 7.6, "ωB97M-V in C-PCM": 1.8}}, {"celsius": 160, "barrier_by_ωB97M-V_kJ_per_mol": 42.2, "log10_of_the_rate_per_second_with_1_mol_per_L_of_etchant": {"ωB97M-V": 7.9, "PBE0-D3(BJ)": 8.4, "r²SCAN-D4": 8.3, "LC-ωPBE-D3(BJ)": 8.0, "ωB97M-V in C-PCM": 2.6}}], "net_reaction": {"about": "That bond's reaction with the neutral reagent, between separate molecules in the continuum with no explicit water, each at 1 mol/L but for water, which is pure. Against eight measured equilibria, ωB97M-V's net reactions are 28 kJ/mol (109%) too favourable for the four in which HF replaces a borate's OH, and 6 (47%) off on average for the rest.", "smiles": "O + [O]=[W](=[O])([OH])[O][W](=[O])(=[O])[OH] >> [O]=[W](=[O])([OH])[OH] + [O]=[W](=[O])([OH])[OH]", "free_energy_at_25_C_kJ_per_mol": {"ωB97M-V": 1.2, "PBE0-D3(BJ)": 3.6, "r²SCAN-D4": 1.2, "LC-ωPBE-D3(BJ)": 4.3, "CCSD(T)": 12.2, "ωB97M-V in C-PCM": -3.8}, "energy_without_thermal_terms_by_ωB97M-V_kJ_per_mol": 19.2}, "starts_in_the_search": 10021, "doubts": ["Some of these results are doubtful; see the notes after them."], "series": ["MO₂(OH)–OMO₂OH, in which what changes is the element M", "WO₂(OH)–OWO₂OH with each etchant"], "structures_ang": {"the separate cluster": ["O -0.228 2.588 -0.839", "W -0.956 1.049 -1.123", "O -0.570 0.574 -2.736", "O -2.811 1.260 -0.918", "O -0.239 -0.227 0.076", "W 1.154 -0.671 1.278", "O 2.332 -1.953 0.576", "O 2.083 0.738 1.639", "O 0.449 -1.233 2.748", "H -3.438 0.774 -1.482", "H 2.223 -2.899 0.780"], "the reactants' complex": ["O -3.262 0.273 0.855", "W -1.722 0.843 0.357", "O -0.715 0.953 1.778", "O -1.861 2.552 -0.379", "O -0.980 -0.397 -0.861", "W 0.595 -1.333 -1.323", "O 0.511 -3.131 -0.830", "O 0.845 -1.185 -3.014", "O 1.970 -0.617 -0.522", "O 1.837 0.601 1.744", "H -2.704 2.919 -0.702", "H 0.361 -3.847 -1.475", "H 1.967 0.117 0.854", "H 0.839 0.802 1.814", "H 2.318 1.450 1.705"], "saddle 1": ["O -1.284 -1.186 -1.114", "W -1.512 -0.877 0.584", "O -1.825 -2.465 1.522", "O -2.929 0.334 0.751", "O -0.043 -0.192 1.186", "W 1.904 0.864 -0.856", "O 0.827 2.297 -0.424", "O 3.224 1.395 -1.775", "O 2.665 0.091 0.650", "O 1.022 -0.320 -1.935", "H -2.918 1.059 1.403", "H 2.016 -0.274 1.292", "H 0.117 -0.712 -1.687", "H 0.983 3.221 -0.697", "H -2.248 -3.235 1.101"], "the products' complex": ["O -0.759 -3.071 -1.614", "W -0.381 -1.577 -0.862", "O 0.208 -1.809 0.918", "O -1.832 -0.367 -0.909", "O 0.925 -0.831 -1.737", "W 0.734 1.885 0.713", "O -1.040 2.008 0.240", "O 1.214 3.378 1.373", "O 0.983 0.585 1.991", "O 1.771 1.542 -0.765", "H -2.750 -0.646 -1.081", "H 0.748 -0.358 1.751", "H 1.577 0.680 -1.243", "H -1.476 1.218 -0.190", "H 0.078 -2.637 1.416"]}, "notes_on_the_results": {"doubts": ["The highest point of the climb is the products' complex, and no saddle, so the barrier is only a rough one."]}, "run_times": ["search by a learned potential (OrbMol-v2) plus a model of solvation, 4 runs (11 to 15 atoms): 97 to 826 s each on 16 vCPUs (AMD EPYC).", "convergence of saddles, with the descents to their ends, by B3LYP-D4 in C-PCM water, in PySCF (15 atoms): 797 s on 8 vCPUs (AMD EPYC).", "relaxation of the lowest candidates by B3LYP-D4 in C-PCM water, in PySCF, 4 runs (11 to 15 atoms): 129 to 715 s each on 8 vCPUs (AMD EPYC, Intel Xeon).", "vibrations by B3LYP-D4 in C-PCM water, in PySCF, 4 runs (11 to 15 atoms): 156 to 379 s each on 16 vCPUs (AMD EPYC).", "def2-TZVPD single points in PySCF, in four functionals in SMD water, and in ωB97M-V also in C-PCM and a vacuum, 8 runs (3 to 15 atoms): 18 to 769 s each on 4 vCPUs (AMD EPYC, Intel Xeon).", "search by a learned potential (OrbMol-v2) plus a model of solvation, 3 runs (3 to 7 atoms): 10 to 144 s each on 4 vCPUs (AMD EPYC).", "relaxation of the lowest candidates by B3LYP-D4 in C-PCM water, in PySCF, 3 runs (3 to 7 atoms): 15 to 78 s each on 4 vCPUs (AMD EPYC).", "vibrations by B3LYP-D4 in C-PCM water, in PySCF, 3 runs (3 to 7 atoms): 7 to 67 s each on 4 vCPUs (AMD EPYC, Intel Xeon)."]}